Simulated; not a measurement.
{"formula": "Cs2Ce2CrSe6", "space_group": "C2/m", "property": "Bader charges", "method": {"name": "r²SCAN+rVV10, with Bader's analysis of the density", "program": "our DFT code", "known_error": "In our tests on over 100 crystals, our DFT code's and VASP's mean charges of an element differed by 0.01 e in the median, and by about 0.3 e at most, in perchlorates, where our DFT code's match a calculation with all the electrons."}, "notes": ["A Bader charge is not an oxidation state: in a salt it's usually smaller, and in an alloy it also counts how the atoms share the space.", "Our own script averages the atoms' charges, and gives any maximum of the density on a bond between two like atoms of a non-metal or metalloid to those atoms.", "Electrons between the atoms, as in an electride, count as an atom's unless the density has a maximum there.", "The remaining notes are on the crystal's structure and ground state.", "r²SCAN leaves the 4f electron of trivalent Ce at the Fermi level, which can make an insulator a metal. A partly filled 4f shell has several states in r²SCAN, and a calculation can end in one that is up to 0.1 eV per atom above the lowest.", "Without a U, r²SCAN+rVV10 can turn an insulating sulfide or selenide with moments into a metal, as r²SCAN did GaV₄S₈ in our tests, though most such metals had no gap in HSE06 either.", "r²SCAN+rVV10 can give a metal moments that are too large, or that the real one lacks, and can choose the wrong order."], "caution": "The crystal's structure or ground state is in some doubt; see the notes after the results.", "structure": {"cell": {"a": 7.13, "b": 12.173, "c": 8.812, "beta": 106.58}, "sites": [["Cs", "4g", 0, 0.1738, 0], ["Ce", "4h", 0, 0.3327, 0.5], ["Cr", "2c", 0, 0, 0.5], ["Se", "4i", 0.2386, 0, 0.3225], ["Se", "8j", 0.2171, 0.1509, 0.6803]], "relaxed_in": "r²SCAN+rVV10", "starting_structure": "a calculated one from the Alexandria database"}, "values": {"mean_charges_e": {"Cs": 0.8, "Ce": 1.84, "Cr": 1.3, "Se": -1.1}, "mean_basin_volumes_Å3": {"Cs": 38.4, "Ce": 20.2, "Cr": 11.4, "Se": 36.6}}, "ground_state": {"method": "r²SCAN+rVV10", "program": "our DFT code", "energy_above_hull_meV_per_atom": 82, "magnetic_order": "ferromagnetic", "kind_of_order_is_decided_in_this_method": false}, "notes_on_the_results": {"notes": ["The basins leave out 5% of the cell, where the density is under 0.001 electrons per bohr³.", "The remaining notes are on the crystal's structure and ground state.", "The magnetic order is undecided, since the lowest states are too close to rank with confidence.", "The ground state's Fermi level lies less than 0.1 eV above a gap of about 0.8 eV, with 1 electron between them for every 11 atoms, and less than 0.1 eV below a gap of about 0.6 eV, with 1 hole between them for every 11 atoms."]}, "run_times": {"this_property": ["Our DFT code, r²SCAN+rVV10 single point with Bader charges (11 atoms, 294 k-points, spin-polarised): 3.3 min on 16 vCPUs (Intel Xeon)."]}}